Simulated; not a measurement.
{"formula": "TlTiO(PO4)", "space_group": "Pna2_1", "property": "formation and cohesive energy", "units": {"formation energy": "eV per atom", "cohesive energy": "eV per atom"}, "notes": ["The measured volume is a single paper's, mostly at room temperature, and other papers' can differ from it by 1 or 2%.", "These energies are for 0 K, without zero-point motion, and without spin–orbit coupling unless their method names it.", "The starting structure is a measured one from the Crystallography Open Database, with 64 atoms in the primitive cell.", "A method without structure_from relaxed the crystal itself. Its time sums all of its runs on this crystal, with any search of magnetic orders. A method with structure_from starts from that ground state, whose runs its time leaves out, and so does one with relaxed_again_from, which then relaxes the crystal by its own method. Runs on elements and free atoms, which many crystals share, are mostly left out too. Machines differ, so like runs' times can differ severalfold. K-points are counted before symmetry."], "caution": "Some of these results are doubtful; see the notes after them.", "calculated": {"the local density approximation": [{"method": "LDA", "program": "dft", "notes": ["Its PAW files were made for PBE, and in tests two programs' LDA formation energies typically differed by 0.01 eV per atom, and by 0.02 in oxides."], "values": {"formation energy": -2.642}, "volume_above_measured_percent": -2.6, "vCPU_hours": 0.89, "longest_run": "LDA relaxation (64 atoms, 54 k-points, 2 steps): 47 s on 16 vCPUs (Intel Xeon)", "notes_on_the_results": {"notes": ["Its formation energy is from hcp Tl (space group P6_3/mmc), ω-Ti (space group P6/mmm; LDA puts this form 24 meV per atom lower than hcp Ti), black P (space group Cmce; measured enthalpies usually start from red P or else from white P, which lies higher) and O₂ molecules."]}}], "GGAs": [{"method": "BLYP", "program": "dft", "values": {"formation energy": -2.416}, "volume_above_measured_percent": 8.2, "vCPU_hours": 1.9, "longest_run": "BLYP single point with band energies (64 atoms, 12 k-points, bands at 40 k-points): 2.1 min on 16 vCPUs (Intel Xeon)"}, {"method": "PBE", "program": "dft", "values": {"formation energy": -2.347}, "volume_above_measured_percent": 5.1, "vCPU_hours": 1.4, "longest_run": "PBE single point with band energies (64 atoms, 12 k-points, bands at 25 k-points): 90 s on 16 vCPUs (AMD EPYC)"}, {"method": "PBEsol", "program": "dft", "values": {"formation energy": -2.408}, "volume_above_measured_percent": 0.9, "vCPU_hours": 1.0, "longest_run": "PBEsol single point with band energies (64 atoms, 12 k-points, bands at 40 k-points): 83 s on 16 vCPUs (AMD EPYC)", "notes_on_the_results": {"notes": ["Its formation energy is from hcp Tl (space group P6_3/mmc), ω-Ti (space group P6/mmm; PBEsol puts this form 14 meV per atom lower than hcp Ti), black P (space group Cmce; measured enthalpies usually start from red P or else from white P, which lies higher) and O₂ molecules."]}}, {"method": "revPBE", "program": "dft", "values": {"formation energy": -2.216}, "volume_above_measured_percent": 8.2, "vCPU_hours": 0.87, "longest_run": "revPBE single point with band energies (64 atoms, 12 k-points, bands at 40 k-points): 53 s on 16 vCPUs (Intel Xeon)"}, {"method": "RPBE", "program": "dft", "values": {"formation energy": -2.212}, "volume_above_measured_percent": 9.3, "vCPU_hours": 1.2, "longest_run": "RPBE single point with band energies (64 atoms, 12 k-points, bands at 40 k-points): 77 s on 16 vCPUs (Intel Xeon)"}], "GGAs with dispersion forces": [{"method": "PBE+D3", "program": "dft", "caution": "Some of these results are doubtful; see the notes after them.", "values": {"formation energy": -2.376}, "volume_above_measured_percent": 4.0, "vCPU_hours": 1.1, "longest_run": "PBE+D3 single point with band energies (64 atoms, 12 k-points, bands at 40 k-points): 56 s on 16 vCPUs (Intel Xeon)", "notes_on_the_results": {"notes": ["Its formation energy is from hcp Tl (space group P6_3/mmc), ω-Ti (space group P6/mmm; PBE+D3 puts this form 15 meV per atom lower than hcp Ti), black P (space group Cmce; measured enthalpies usually start from red P or else from white P, which lies higher) and O₂ molecules."]}}, {"method": "revPBE+D3", "program": "dft", "caution": "Some of these results are doubtful; see the notes after them.", "values": {"formation energy": -2.283}, "volume_above_measured_percent": 4.5, "vCPU_hours": 0.89, "longest_run": "revPBE+D3 relaxation (64 atoms, 12 k-points, 11 steps): 53 s on 16 vCPUs (Intel Xeon)", "notes_on_the_results": {"notes": ["Its formation energy is from hcp Tl (space group P6_3/mmc), ω-Ti (space group P6/mmm; revPBE+D3 puts this form 19 meV per atom lower than hcp Ti), black P (space group Cmce; measured enthalpies usually start from red P or else from white P, which lies higher) and O₂ molecules."]}}], "meta-GGAs": [{"method": "r²SCAN", "program": "dft", "values": {"formation energy": -2.567, "cohesive energy": 5.61}, "volume_above_measured_percent": 1.3, "vCPU_hours": 1.3, "longest_run": "r²SCAN single point with band energies (64 atoms, 12 k-points, bands at 25 k-points): 71 s on 16 vCPUs (Intel Xeon)", "notes_on_the_results": {"notes": ["Its formation energy is from hcp Tl (space group P6_3/mmc), ω-Ti (space group P6/mmm, lower in r²SCAN than its usual form), black P (space group Cmce; measured enthalpies usually start from red P or else from white P, which lies higher) and O₂ molecules."]}}, {"method": "r²SCAN+D3", "program": "dft", "caution": "Some of these results are doubtful; see the notes after them.", "values": {"formation energy": -2.58}, "volume_above_measured_percent": 1.0, "vCPU_hours": 1.1, "longest_run": "r²SCAN+D3 single point with band energies (64 atoms, 12 k-points, bands at 40 k-points): 60 s on 16 vCPUs (Intel Xeon)", "notes_on_the_results": {"notes": ["Its formation energy is from hcp Tl (space group P6_3/mmc), ω-Ti (space group P6/mmm; r²SCAN+D3 puts this form 22 meV per atom lower than hcp Ti), black P (space group Cmce; measured enthalpies usually start from red P or else from white P, which lies higher) and O₂ molecules."]}}, {"method": "r²SCAN+D4", "program": "dft", "values": {"formation energy": -2.614}, "volume_above_measured_percent": 2.3, "vCPU_hours": 1.6, "longest_run": "r²SCAN+D4 relaxation (64 atoms, 12 k-points, 10 steps): 2.4 min on 16 vCPUs (Intel Xeon)", "notes_on_the_results": {"notes": ["Its formation energy is from hcp Tl (space group P6_3/mmc), ω-Ti (space group P6/mmm; r²SCAN+D4 puts this form 18 meV per atom lower than hcp Ti), black P (space group Cmce; measured enthalpies usually start from red P or else from white P, which lies higher) and O₂ molecules."]}}, {"method": "r²SCAN+rVV10", "program": "dft", "values": {"formation energy": -2.603, "cohesive energy": 5.74}, "volume_above_measured_percent": 0.0, "vCPU_hours": 1.0, "longest_run": "r²SCAN+rVV10 relaxation (64 atoms, 12 k-points, 9 steps): 58 s on 16 vCPUs (Intel Xeon)", "notes_on_the_results": {"notes": ["Its formation energy is from hcp Tl (space group P6_3/mmc), ω-Ti (space group P6/mmm, lower in r²SCAN+rVV10 than its usual form), black P (space group Cmce; measured enthalpies usually start from red P or else from white P, which lies higher) and O₂ molecules."]}}, {"method": "r²SCAN+rVV10, corrected for spin–orbit coupling", "program": "dft", "structure_from": "r²SCAN+rVV10", "spin_orbit_shift_from": {"formation energy": "r²SCAN+rVV10+SOC"}, "values": {"formation energy": -2.579}, "vCPU_hours": 0.53, "longest_run": "r²SCAN+rVV10+SOC single point with band energies (64 atoms, 12 k-points, bands at 13 k-points): 2.0 min on 16 vCPUs (Intel Xeon)", "notes_on_the_results": {"notes": ["Its formation energy is from hcp Tl (space group P6_3/mmc), ω-Ti (space group P6/mmm, lower in r²SCAN+rVV10 than its usual form), black P (space group Cmce; measured enthalpies usually start from red P or else from white P, which lies higher) and O₂ molecules."]}}, {"method": "r²SCAN, corrected for spin–orbit coupling", "program": "dft", "structure_from": "r²SCAN", "spin_orbit_shift_from": {"formation energy": "r²SCAN+SOC"}, "values": {"formation energy": -2.543}, "vCPU_hours": 0.47, "longest_run": "r²SCAN+SOC single point with band energies (64 atoms, 12 k-points, bands at 12 k-points): 1.8 min on 16 vCPUs (AMD EPYC)", "notes_on_the_results": {"notes": ["Its formation energy is from hcp Tl (space group P6_3/mmc), ω-Ti (space group P6/mmm, lower in r²SCAN than its usual form), black P (space group Cmce; measured enthalpies usually start from red P or else from white P, which lies higher) and O₂ molecules."]}}], "hybrid functionals": [{"method": "B3LYP", "program": "dft", "values": {}, "volume_above_measured_percent": 4.5, "vCPU_hours": 4.0, "longest_run": "r²SCAN single point with band energies (64 atoms, 12 k-points, bands at 40 k-points): 2.8 min on 16 vCPUs (Intel Xeon)"}, {"method": "HSE06", "program": "dft", "values": {"formation energy": -2.463}, "volume_above_measured_percent": 1.8, "vCPU_hours": 3.8, "longest_run": "HSE06 relaxation (64 atoms, 4 k-points, 8 steps): 3.5 min on 16 vCPUs (Intel Xeon)", "notes_on_the_results": {"notes": ["Its formation energy is from hcp Tl (space group P6_3/mmc), ω-Ti (space group P6/mmm, ferrimagnetic in the lowest state that our search found in HSE06, unlike the real metal; HSE06 puts this form 38 meV per atom lower than hcp Ti), black P (space group Cmce; measured enthalpies usually start from red P or else from white P, which lies higher) and O₂ molecules."]}}, {"method": "HSE06+D3", "program": "dft", "caution": "Some of these results are doubtful; see the notes after them.", "values": {"formation energy": -2.468}, "volume_above_measured_percent": 1.8, "vCPU_hours": 4.1, "longest_run": "HSE06+D3 relaxation (64 atoms, 8 k-points, 16 steps): 3.5 min on 32 vCPUs (AMD EPYC)", "notes_on_the_results": {"notes": ["Its formation energy is from hcp Tl (space group P6_3/mmc), ω-Ti (space group P6/mmm, ferrimagnetic in the lowest state that our search found in HSE06+D3, unlike the real metal; HSE06+D3 puts this form 37 meV per atom lower than hcp Ti), black P (space group Cmce; measured enthalpies usually start from red P or else from white P, which lies higher) and O₂ molecules."]}}, {"method": "HSEsol", "program": "dft", "values": {"formation energy": -2.526}, "volume_above_measured_percent": -1.1, "vCPU_hours": 18, "longest_run": "HSEsol relaxation (64 atoms, 4 k-points, 10 steps): 49 min on 16 vCPUs (Intel Xeon)", "notes_on_the_results": {"notes": ["Its formation energy is from hcp Tl (space group P6_3/mmc), ω-Ti (space group P6/mmm, ferrimagnetic in the lowest state that our search found in HSEsol, unlike the real metal; HSEsol puts this form 27 meV per atom lower than hcp Ti), black P (space group Cmce; measured enthalpies usually start from red P or else from white P, which lies higher) and O₂ molecules."]}}, {"method": "PBE0", "program": "dft", "values": {}, "volume_above_measured_percent": 1.7, "vCPU_hours": 3.7, "longest_run": "r²SCAN single point with band energies (64 atoms, 12 k-points, bands at 25 k-points): 2.7 min on 16 vCPUs (Intel Xeon)", "notes_on_the_results": {"notes": ["Its formation energy is from hcp Tl (space group P6_3/mmc), ω-Ti (space group P6/mmm; PBE0 puts this form 12 meV per atom lower than hcp Ti), black P (space group Cmce; measured enthalpies usually start from red P or else from white P, which lies higher) and O₂ molecules."]}}, {"method": "r²SCAN0", "program": "dft", "values": {}, "volume_above_measured_percent": -0.3, "vCPU_hours": 5.1, "longest_run": "r²SCAN0 single point with band energies (64 atoms, 8 k-points, bands at 2 k-points): 5.1 min on 32 vCPUs (AMD EPYC)", "notes_on_the_results": {"notes": ["Its formation energy is from hcp Tl (space group P6_3/mmc), ω-Ti (space group P6/mmm; r²SCAN0 puts this form 25 meV per atom lower than hcp Ti), black P (space group Cmce; measured enthalpies usually start from red P or else from white P, which lies higher) and O₂ molecules."]}}, {"method": "r²SCANh", "program": "dft", "values": {}, "volume_above_measured_percent": 0.6, "vCPU_hours": 2.6, "longest_run": "r²SCANh relaxation (64 atoms, 4 k-points, 6 steps): 92 s on 16 vCPUs (AMD EPYC)"}, {"method": "HSE06, corrected for spin–orbit coupling", "program": "dft", "structure_from": "HSE06", "spin_orbit_shift_from": {"formation energy": "r²SCAN+SOC"}, "values": {"formation energy": -2.439}, "vCPU_hours": 3.5, "longest_run": "HSE06+SOC single point with band energies (64 atoms, 4 k-points, bands at 1 k-point): 5.8 min on 32 vCPUs (AMD EPYC)", "notes_on_the_results": {"notes": ["Its formation energy is from hcp Tl (space group P6_3/mmc), ω-Ti (space group P6/mmm, ferrimagnetic in the lowest state that our search found in HSE06, unlike the real metal; HSE06 puts this form 38 meV per atom lower than hcp Ti), black P (space group Cmce; measured enthalpies usually start from red P or else from white P, which lies higher) and O₂ molecules."]}}]}, "notes_on_the_results": {"notes_on_several_methods": [{"methods": ["BLYP", "PBE", "revPBE", "RPBE", "B3LYP", "r²SCANh"], "note": "Its formation energy is from hcp Tl (space group P6_3/mmc), hcp Ti (space group P6_3/mmc), black P (space group Cmce; measured enthalpies usually start from red P or else from white P, which lies higher) and O₂ molecules."}, {"methods": ["PBE+D3", "revPBE+D3", "r²SCAN+D3", "HSE06+D3"], "note": "D3's coefficients change steeply with this crystal's size, which may have given it a false cell, energy, modulus or magnetic order."}]}}